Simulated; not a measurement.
{"formula": "BaZn2As2", "space_group": "Pnma", "property": "relaxed structure and ground state", "method": {"name": "PBE", "program": "VASP 6.6.1", "in_general": "The crystal is relaxed with density functional theory in VASP, a plane-wave PAW code, using PBE, a GGA functional, with spin. DFT starts from a learned potential's guess (PET-MAD or PET-OMat) where that lies near the starting structure, and from the starting structure too where the guess goes far. A few collinear magnetic orders are tried wherever a moment survives, and the relaxation keeps the starting symmetry unless such an order lowers it. All this is at 0 K, for perfectly ordered crystals, without zero-point energy, spin–orbit coupling, a Hubbard U or long-range dispersion forces. VASP gives the energies, forces and stresses, and our own optimiser moves the atoms and the cell, with the stress corrected for the finite cutoff."}, "structure": {"cell": {"a": 10.118, "b": 4.289, "c": 10.957}, "sites": [["Ba", "4c", 0.2479, 0.25, 0.3264], ["Zn", "4c", 0.049, 0.25, 0.6176], ["Zn", "4c", 0.099, 0.25, 0.0503], ["As", "4c", 0.3504, 0.25, 0.0392], ["As", "4c", 0.4784, 0.25, 0.6598]], "relaxed_in": "PBE", "starting_structure": "a measured one from the Crystallography Open Database", "before_relaxation": {"space_group": "Pnma", "cell": {"a": 10.01, "b": 4.246, "c": 10.91}, "sites": [["Ba", "4c", 0.2465, 0.25, 0.3248], ["Zn", "4c", 0.0498, 0.25, 0.6154], ["Zn", "4c", 0.0964, 0.25, 0.05], ["As", "4c", 0.348, 0.25, 0.0386], ["As", "4c", 0.4792, 0.25, 0.6618]]}}, "values": {"volume_Å3_per_atom": 23.77, "density_g_per_cm3": 5.84, "formation_energy_eV_per_atom": -0.694, "band_gap_eV": 0.31, "least_direct_gap_eV": 0.31, "magnetic_order": "none"}, "measured": ["Measured at an unlisted temperature: a = 10.010 Å, b = 4.246 Å and c = 10.910 Å (Zeitschrift für Naturforschung B 33, 151, 1978; COD 7221354). The relaxed volume is 2.5% larger. In the measured cell, the relaxed fractional coordinates put every atom within 0.03 Å of its measured place."], "notes_on_the_results": {"notes": ["Relaxed BaZn₂As₂: space group Pnma, 20 atoms in the primitive cell, 23.77 Å³ per atom, 5.84 g/cm³", "Neighbours: Ba has 7 As at 3.31 to 3.63 Å and 3 Zn (1 at 3.38 and 2 at 3.61 Å) [2 more As at 4.28 to 4.33 Å]. Zn1 has 4 As (2 at 2.52, 1 at 2.54 and 1 at 2.64 Å) [ZnAs₄, with angles of 95, 114 and 116°]. Zn2 has 4 As (1 at 2.55, 2 at 2.58 and 1 at 2.60 Å) and 2 Zn at 3.13 Å [ZnAs₄ tetrahedron, angles 106 to 115°]. As1 has 4 Zn (2 at 2.52, 1 at 2.55 and 1 at 2.64 Å) and 3 Ba (1 at 3.31 and 2 at 3.32 Å). As2 has 4 Zn (1 at 2.54, 2 at 2.58 and 1 at 2.60 Å) and 4 Ba (2 at 3.51 and 2 at 3.63 Å).", "Formation energy: −0.694 eV per atom, from bcc Ba (space group Im-3m), hcp Zn (space group P6_3/mmc) and grey As (space group R-3m).", "Magnetism: no moments survive from a start with parallel spins.", "Band gap (PBE): 0.31 eV, direct, at Γ."]}, "run_times": {"this_calculation": ["VASP, PBE single point, 3 runs (20 atoms): from 76 s (12 k-points, spin-polarised, light settings) to 1.8 min (48 k-points) on 32 vCPUs (AMD EPYC), summing to 4.3 min.", "The learned potential PET-OMat, finite-difference Hessian to precondition DFT's relaxation (20 atoms): 8 s on 4 vCPUs (Intel Xeon).", "VASP, PBE relaxation (20 atoms, 24 k-points, 3 steps): 2.3 min on 32 vCPUs (AMD EPYC).", "VASP, PBE single point with band energies (20 atoms, 40 k-points, bands at 78 k-points): 5.1 min on 32 vCPUs (AMD EPYC).", "Together these used 6.3 vCPU-hours."]}}